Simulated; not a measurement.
{"formula": "CsGdS4", "space_group": "P4/nbm", "property": "magnetic ordering temperature, exchange couplings and magnons", "method": {"name": "r²SCAN+rVV10 fit to collinear orders' energies, with a classical Monte Carlo", "program": "The DFT code and UppASD 6.0.2", "known_error": "Our tests had too few crystals with such spins to give its error."}, "notes": ["The couplings are from the energies of collinear orders, with the relaxed crystal held. 13 runs were made, in cells of up to 24 atoms. The k-meshes have 16 to 36 points.", "The Curie–Weiss temperature is much rougher than an ordering temperature, and can have the wrong sign where couplings compete.", "A coupling's neighbours are the number of such pairs that an atom of its first site has, on average.", "With the same couplings, quantum spins S would have mean-field and Curie–Weiss temperatures (S + 1)/S times as large as these classical ones.", "The model leaves out the spins' dipolar energy, which matters where they order at a few kelvin.", "The remaining notes are on the crystal's structure and ground state.", "The gap in r²SCAN+rVV10 is typically 20 to 30% too narrow, by our tests.", "r²SCAN+rVV10 can choose the wrong magnetic order, or give one to a crystal that really has none."], "caution": "Some of these results are doubtful; see the notes after them.", "values": {"neel_temperature_K": 3.9, "mean_field_temperature_K": 12, "curie_weiss_temperature_K": -18, "model_keeps_the_order": true, "magnon_bandwidth_meV": 0.85, "fastest_magnon_speed_km_per_s": 0.37, "mean_spins_with_what_they_induce_μB": {"Gd": 7.0}, "chief_couplings": [{"pair": "Gd–Gd", "distance_Å": 4.23, "neighbours": 4, "spins": "opposed", "J_meV": -0.96}, {"pair": "Gd–Gd", "distance_Å": 5.98, "neighbours": 4, "spins": "parallel", "J_meV": -0.14}, {"pair": "Gd–Gd", "distance_Å": 8.46, "neighbours": 4, "spins": "parallel", "J_meV": -0.04}]}, "structure": {"origin_choice": 2, "cell": {"a": 5.98, "c": 8.596}, "sites": [["Cs", "2a", 0.25, 0.25, 0], ["Gd", "2b", 0.25, 0.25, 0.5], ["S", "8m", 0.1256, 0.8744, 0.3103]], "relaxed_in": "r²SCAN+rVV10", "starting_structure": "a calculated one, made by putting other elements into a structure from the Materials Project or the Crystallography Open Database and relaxing it with the learned potential PET-OMat"}, "ground_state": {"method": "r²SCAN+rVV10", "program": "dft", "energy_above_hull_meV_per_atom": 6, "magnetic_order": "antiferromagnetic"}, "notes_on_the_results": {"notes": ["They are fitted to E = −Σ J e·e over pairs of unit vectors, so a positive J favours parallel spins. There are 4 couplings, out to 8.6 Å, which take in those of longer bonds. Of the couplings, 1 is too small to tell from none, and taken as none. The fit misses the energies by 0.02 meV per spin, where those energies span 3.9 meV per spin.", "All of one atom's couplings add up to: Gd +3.13 meV. In such a sum each counts as positive where it favours this order. In the model, parallel spins lie 3.8 meV per spin above this order, with the structure held.", "In the model this order is stable against every small turn, so no spiral, canting or other order lies lower.", "In one direction its order has next to no stiffness, since its layers or chains are hardly coupled or since couplings cancel, and a lone layer or chain of such spins never quite orders. So the Monte Carlo's figure is only an estimate: the temperature at which the order spreads across the finite sample that was simulated, or across one of its layers. Whether and where the real crystal orders would depend on its anisotropy and on quantum fluctuations, which are left out.", "The magnons are from linear spin-wave theory without anisotropy. The long waves' speed in the slowest direction couldn't be settled."]}, "run_times": {"this_property": ["r²SCAN+rVV10 single point, 9 runs (spin-polarised): from 17 s (12 atoms, 36 k-points) to 64 s (24 atoms, 16 k-points) on 4 vCPUs (Intel Xeon), summing to 5.4 min.", "r²SCAN+rVV10 single point, 4 runs (24 atoms, spin-polarised): from 11 s (16 k-points) to 15 s (3×3×3 k-mesh) on 16 vCPUs (Intel Xeon), summing to 50 s.", "UppASD, classical Heisenberg Monte Carlo temperature scan with the model's ground state and spin waves (2 spins and 12 couplings per cell, supercells of some thousands of spins): 33 s on 16 vCPUs (AMD EPYC).", "Together these used 44 vCPU-minutes."]}}